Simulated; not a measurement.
{"formula": "Sr3Au9Ge2", "space_group": "Pnnm", "property": "Mössbauer parameters", "of": {"nucleus": "197Au"}, "method": {"name": "r²SCAN", "program": "dft", "known_error": "Those of linear gold(I) were 11 to 38% too small, and those of square-planar gold(III) up to 1.9 mm/s off, most of all where the measured one is near zero."}, "notes": ["Spin–orbit coupling is left out, which can move the gradients at and beside Au. In our tests it moved some heavy elements' by next to nothing, and Bi's in Bi₂Se₃ by over half.", "The line was fitted to shifts from −1.47 to +2.45 mm/s, so one outside that range may be further off."], "structure": {"cell": {"a": 9.63, "b": 13.807, "c": 4.557}, "sites": [["Sr", "2a", 0, 0, 0], ["Sr", "4g", 0.0056, 0.3159, 0], ["Au", "2d", 0, 0.5, 0.5], ["Au", "4g", 0.2228, 0.5017, 0], ["Au", "4g", 0.2633, 0.1321, 0], ["Au", "4g", 0.2762, 0.8672, 0], ["Au", "4g", 0.3992, 0.3391, 0], ["Ge", "4g", 0.3395, 0.6834, 0]], "relaxed_in": "r²SCAN", "starting_structure": "a guess, made by putting other elements into another crystal's structure, and relaxing or resizing it with learned potentials"}, "values": {"sites": {"Au1": {"isomer_shift_mm_per_s": null, "quadrupole_splitting_mm_per_s": -1.89, "Vzz_1e21_V_per_m2": -17.8, "asymmetry": 0.06, "Vzz_axis": "along a"}, "Au2": {"isomer_shift_mm_per_s": null, "quadrupole_splitting_mm_per_s": 2.45, "Vzz_1e21_V_per_m2": 22.7, "asymmetry": 0.32, "Vzz_axis": "at 62° to its shortest bond (to Ge)"}, "Au3": {"isomer_shift_mm_per_s": null, "quadrupole_splitting_mm_per_s": 3.69, "Vzz_1e21_V_per_m2": 32.3, "asymmetry": 0.7, "Vzz_axis": "at 81° to its shortest bond (to Ge)"}, "Au4": {"isomer_shift_mm_per_s": null, "quadrupole_splitting_mm_per_s": 2.06, "Vzz_1e21_V_per_m2": 19.4, "asymmetry": 0, "Vzz_axis": "at 70° to its shortest bond (to Ge)"}, "Au5": {"isomer_shift_mm_per_s": null, "quadrupole_splitting_mm_per_s": -2.93, "Vzz_1e21_V_per_m2": -27.2, "asymmetry": 0.31, "Vzz_axis": "at 18° to its shortest bond (to Ge)"}}}, "ground_state": {"method": "r²SCAN", "program": "dft", "energy_above_hull_meV_per_atom": 5, "magnetic_order": "none"}, "notes_on_the_results": {"notes": ["The parameters are for atoms at rest. Velocities are for the γ ray of 77.3 keV. The splitting has the sign of eQVzz, for the ground level's tabulated quadrupole moment Q of +547 mb (Stone, IAEA, INDC(NDS)-0833, 2021). A site's number counts its element's sites in the structure's order.", "At Au1 the isomer shift comes out as +2.37 mm/s.", "At Au2 the isomer shift comes out as +1.93 mm/s.", "At Au3 the isomer shift comes out as +3.43 mm/s.", "At Au4 the isomer shift comes out as +3.13 mm/s.", "At Au5 the isomer shift comes out as +3.79 mm/s.", "By Löwdin's projections in the DFT code, Au2's d orbitals hold 9.71 electrons, and dxy + dx²−y² − (dxz + dyz)/2 − dz² is −0.02, with z along the axis of Vzz; Au3's d orbitals hold 9.65 electrons, and dxy + dx²−y² − (dxz + dyz)/2 − dz² is −0.05, with z along the axis of Vzz; Au5's d orbitals hold 9.69 electrons, and dxy + dx²−y² − (dxz + dyz)/2 − dz² is +0.06, with z along the axis of Vzz. These counts move charge from anions to cations, so they compare only between sites with like neighbours, and to about 0.03 electron. A positive imbalance makes Vzz more positive, but uneven p orbitals, which aren't counted, often outweigh it.", "The isomer shift is against a source in Pt, from the density at the nucleus by a straight line that is fitted to the measured shifts of 12 sites. It misses those by nearly a fifth of their range, so the shift isn't given as a value."]}, "run_times": {"this_property": ["r²SCAN single point with electric field gradients (28 atoms, 162 k-points): 82 s on 4 vCPUs (Intel Xeon).", "r²SCAN single point with electric field gradients on a coarser k-mesh as a check (28 atoms, 135 k-points): 2.0 min on 4 vCPUs (Intel Xeon).", "r²SCAN single point (28 atoms, 162 k-points): 85 s on 16 vCPUs (Intel Xeon).", "Together these used 36 vCPU-minutes."]}}